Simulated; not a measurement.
{"formula": "Li3GaN2", "space_group": "Ia-3", "property": "band gap", "method": {"name": "HSE06, without phonons or spin–orbit coupling, but for the values that name the coupling", "program": "dft", "known_error": "In our tests on 150 semiconductors to which it gave 1 to 4 eV, HSE06 missed the measured gap by 0.3 eV on average, and was up to about 1 eV too narrow in ionic ones."}, "structure": {"cell": {"a": 9.559}, "sites": [["Li", "48e", 0.1147, 0.1464, 0.3776], ["Ga", "16c", 0.118, 0.118, 0.118], ["N", "8a", 0, 0, 0], ["N", "24d", 0.2274, 0, 0.25]], "relaxed_in": "r²SCAN", "starting_structure": "a measured one from the Crystallography Open Database"}, "values": {"band_gap_eV": 3.76, "gap_type": "direct", "valence_top_at": "Γ", "conduction_bottom_at": "Γ", "least_direct_gap_eV": 3.76, "band_gap_with_spin_orbit_eV": 3.76}, "measured": ["Measured: band gap 4.15 eV (cubic).", "Measured: optical gap 4.15 eV (Li3AlN2 type, 298 K, optical absorbance and photoacoustic).", "Measured: optical gap 4.15 eV (optical absorbance)."], "ground_state": {"method": "r²SCAN", "program": "dft", "energy_above_hull_meV_per_atom": 0, "band_gap_eV": 3.07, "magnetic_order": "none"}, "notes_on_the_results": {"notes": ["Spin–orbit coupling doesn't change the gap in r²SCAN on this structure, and so is taken not to change HSE06's."]}, "run_times": {"this_property": ["HSE06 single point with band energies (48 atoms, 3×3×3 k-mesh, bands at 3 k-points): 44 s on 16 vCPUs (AMD EPYC).", "r²SCAN+SOC single point with band energies (48 atoms, 3×3×3 k-mesh, with a search for the band edges over many further k-points): 16 s on 16 vCPUs (AMD EPYC).", "Together these used 16 vCPU-minutes.", "Of these, the runs added for a study of the band edges with spin–orbit coupling (methods run: r²SCAN+SOC) used 4.3 vCPU-minutes.", "A calculation may also rest on runs that weren't added for it."]}}